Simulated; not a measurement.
{"formula": "BaSb", "space_group": "P-62m", "property": "Seebeck coefficient against doping and temperature", "of": {"carriers": "electrons"}, "method": {"name": "Boltzmann equation at a constant relaxation time, on HSE06's bands with spin–orbit coupling, as our own script fitted them to its levels and r²SCAN's", "program": "The DFT code and BoltzTraP2 26.3.1", "known_error": "In our tests on 16 doped crystals with gaps under 1 eV in r²SCAN, it missed 66 measured coefficients by 20 μV/K in the median, and nine in ten by under 70. Our checks add no k-points between the lines that a note describes, so a value can occasionally be off by several times what they show, above all where many bands cross near an edge, as in a supercell."}, "notes": ["The undoped values hang on the gap, and the coefficient above all on the assumption that electrons and holes have the same relaxation time. At 300 K they hold only for a perfect crystal, since a real one's defects can outnumber so few carriers.", "Each mass is that of one parabolic band with as many electrons and the same conductivity or Seebeck coefficient. Those are of the electrons alone, and count the undoped crystal's own among them.", "While one sign of carrier conducts, the coefficient depends on how the relaxation time changes with energy, and not on its length. The second set of values has scattering in proportion to the density of states, which in doped crystals missed measurements by more, nearly always falling short, and sometimes had the wrong sign.", "Doping only moves the Fermi level in the static crystal's bands, which is crude at 10²¹ per cm³. Phonon drag and polarons are left out, and whether the crystal can be so doped or so heated isn't calculated.", "The remaining notes are on the crystal's structure and ground state.", "With spin–orbit coupling a gap in r²SCAN+rVV10 is usually too narrow, so it needn't be nearer the real one than the gap without."], "caution": "Some of these results are doubtful; see the notes after them.", "values": {"net_doping_per_cm3": [1e+18, 1e+19, 1e+20, 1e+21], "seebeck_coefficient_microvolt_per_K": {"300 K": [-416, -228, -93, -46], "600 K": [-505, -341, -174, -72], "900 K": [-325, -388, -234, -92]}, "seebeck_coefficient_with_scattering_by_density_of_states_microvolt_per_K": {"300 K": [-353, -165, -35, -20], "600 K": [-422, -255, -91, -45], "900 K": [-243, -293, -144, -61]}, "seebeck_coefficient_by_axis_microvolt_per_K": {"a": {"300 K": [-396, -206, -57, null], "600 K": [-316, -284, -107, null], "900 K": [202, -162, -152, null]}, "c": {"300 K": [-418, -230, -96, -46], "600 K": [-521, -345, -177, -73], "900 K": [-401, -402, -237, -92]}}, "conductivity_over_relaxation_time_1e18_per_ohm_m_s": {"300 K": [0.14, 1.3, 12, 86], "600 K": [0.13, 1.2, 11, 84], "900 K": [0.45, 1.2, 10, 81]}, "conductivity_over_relaxation_time_by_axis_1e18_per_ohm_m_s": {"a": {"300 K": [0.018, 0.17, 1.1, null], "600 K": [0.015, 0.12, 0.83, null], "900 K": [0.086, 0.1, 0.6, null]}, "c": {"300 K": [0.37, 3.7, 33, 250], "600 K": [0.36, 3.3, 31, 250], "900 K": [1.2, 3.3, 29, 240]}}, "undoped_seebeck_coefficient_microvolt_per_K": {"300 K": -501, "600 K": -325, "900 K": -284}, "undoped_seebeck_coefficient_with_scattering_by_density_of_states_microvolt_per_K": {"300 K": -516, "600 K": -275, "900 K": -208}, "undoped_seebeck_coefficient_by_axis_microvolt_per_K": {"a": {"300 K": 368, "600 K": 282, "900 K": 250}, "c": {"300 K": -715, "600 K": -454, "900 K": -378}}, "undoped_conductivity_over_relaxation_time_1e18_per_ohm_m_s": {"300 K": 0.00011, "600 K": 0.042, "900 K": 0.41}, "undoped_conductivity_over_relaxation_time_by_axis_1e18_per_ohm_m_s": {"a": {"300 K": 3.2e-05, "600 K": 0.011, "900 K": 0.092}, "c": {"300 K": 0.00026, "600 K": 0.1, "900 K": 1.0}}, "undoped_carriers_of_each_sign_per_cm3": {"300 K": 590000000000000.0, "600 K": 2.6e+17, "900 K": 3e+18}, "fermi_level_above_the_conduction_band_bottom_eV": {"300 K": [-0.06, 0.01, 0.12, 0.36], "600 K": [-0.18, -0.06, 0.09, 0.36], "900 K": [-0.24, -0.15, 0.04, 0.34]}, "conductivity_mass_in_electron_masses": {"300 K": [0.21, 0.21, 0.24, 0.33], "600 K": [0.23, 0.24, 0.26, 0.34], "900 K": [0.26, 0.27, 0.28, 0.35]}, "seebeck_mass_in_electron_masses": {"300 K": [0.55, 0.56, 0.72, 1.5], "600 K": [0.7, 0.71, 0.82, 1.2], "900 K": [0.84, 0.85, 0.92, 1.1]}, "highest_power_factor_over_relaxation_time_1e10_W_per_m_K2_s": {"300 K": 18, "600 K": 47, "900 K": 78}, "doping_at_that_power_factor_per_cm3": {"300 K": 9e+20, "600 K": 7e+20, "900 K": 5e+20}, "seebeck_coefficient_at_that_power_factor_microvolt_per_K": {"300 K": -48, "600 K": -86, "900 K": -128}, "with_a_coefficient_of_at_least_100_microvolt_per_K": {"highest_power_factor_over_relaxation_time_1e10_W_per_m_K2_s": {"300 K": 10, "600 K": 45}, "doping_at_that_power_factor_per_cm3": {"300 K": 8e+19, "600 K": 5e+20}, "seebeck_coefficient_at_that_power_factor_microvolt_per_K": {"300 K": -101, "600 K": -101}}, "gap_of_these_bands_eV": 0.5}, "structure": {"cell": {"a": 9.282, "c": 6.895}, "sites": [["Ba", "3f", 0.3137, 0, 0], ["Ba", "3g", 0.6482, 0, 0.5], ["Sb", "2e", 0, 0, 0.2925], ["Sb", "4h", "1/3", "2/3", 0.2125]], "relaxed_in": "r²SCAN+rVV10", "starting_structure": "a calculated one from the Open Quantum Materials Database"}, "ground_state": {"method": "r²SCAN+rVV10", "program": "dft", "energy_above_hull_meV_per_atom": 2, "magnetic_order": "none"}, "notes_on_the_results": {"notes": ["The bands are r²SCAN's, corrected by a fit to HSE06's own levels at 34 k-points. Near the edges the fit misses a point that is left out of it by about 4 meV, on average.", "The bands have a gap of 0.50 eV, against a gap of 0.29 eV in r²SCAN with spin–orbit coupling.", "Within 0.3 eV of their bottom, the conduction bands have minima at A (one valley) and at H (2 valleys, in one spin–orbit branch, 0.26 eV higher). Valleys with a barrier of under 15 meV between them count as one. Where the coupling parts the spins, a valley that is named for a point may lie beside it. Where two bands cross, the interpolation can make the crossing look like a valley.", "The sums count the calculated bands' states within 1.2 eV of the band edges, with BoltzTraP2's limit on the Fermi function's argument (fd._FD_XMAX) set to 60. For the second set, our script finds the mean squared velocity at each energy in bins of 0.005 meV, on up to eight randomly shifted k-meshes.", "BoltzTraP2 interpolated the bands from 326 k-points that symmetry leaves distinct, and misses further points near the edges by about 1 meV. The crystal's lattice planes lie up to 8.0 Å apart, so each k-point near a band edge was put on a line of 16 across the zone, at right angles to those planes. As a check, the sums were repeated with lines of half as many, with other random shifts. That changes the given tables of Seebeck coefficients and conductivities by 3% or less, with a coefficient's size taken as at least 86 μV/K and at most 500. The values along an axis are null wherever it conducts under 2% as well as the best, since the fit's errors of a few meV can exceed the bands' own dispersion along it.", "The undoped crystal's own electrons and holes change the coefficient by 10 μV/K or more up to 10¹⁸ per cm³ at 600 K and up to 10¹⁹ at 900 K, and the second set's often at heavier doping and lower temperature too. Those values hang on the gap, and on giving electrons and holes the same relaxation time.", "The values without an axis are for grains of all orientations side by side. It can conduct under 5% as well in the plane of a and b as it does at best, so the coefficient there is of little use, and a few carriers of the other sign can set it.", "The highest power factor is sought among the dopings of 10¹⁷ to 10²¹ per cm³ that give the coefficient the carriers' own sign, and leave the Fermi level within 0.5 eV of the gap. At 300 and 600 K its coefficient is under 100 μV/K in size, so the carriers' own conduction of heat would leave a poor thermoelectric.", "The remaining notes are on the crystal's structure and ground state.", "In r²SCAN+rVV10, a gap as narrow as this crystal's is often half the real one, or less."]}, "run_times": {"this_property": ["r²SCAN single point, 2 runs (12 atoms): 19 s (36 k-points) and 37 s (96 k-points) on 4 vCPUs (AMD EPYC).", "r²SCAN single point with band energies (12 atoms, 80 k-points, bands at 35 k-points): 18 s on 16 vCPUs (AMD EPYC).", "r²SCAN single point with band energies (12 atoms, 80 k-points, bands at 6 k-points): 32 s on 4 vCPUs (AMD EPYC).", "r²SCAN+SOC single point with band energies, 8 runs (12 atoms, 80 k-points): from 20 s (bands at 3 k-points) to 1.7 min (bands at 66 k-points) on 16 vCPUs (AMD EPYC), summing to 6.3 min.", "Gaussian-process model of a hybrid's correction to the bands, 3 runs: 2 s each on 4 vCPUs (AMD EPYC), summing to 6 s.", "HSE06+SOC single point with band energies, 3 runs (12 atoms, 12 k-points, light settings): from 4.0 min (bands at 9 k-points) to 5.0 min (bands at 12 k-points) on 32 vCPUs (AMD EPYC), summing to 13 min.", "r²SCAN+SOC single point with band energies, 2 runs (12 atoms, 80 k-points, bands at 89 k-points): 3.1 to 3.2 min each on 16 vCPUs (Intel Xeon).", "BoltzTraP2, band interpolation and Boltzmann transport, 2 runs (12 atoms, 18 bands): 27 s (280 irreducible k-points) and 31 s (326 irreducible k-points) on 4 vCPUs (AMD EPYC).", "BoltzTraP2, band interpolation and search for valleys (12 atoms, 18 bands, 154 irreducible k-points): 8 s on 4 vCPUs (AMD EPYC).", "Together these used 11 vCPU-hours."]}}